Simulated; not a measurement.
{"formula": "La3Si2O8F", "space_group": "C2/c", "property": "band gap under pressure", "method": {"name": "r²SCAN, from cells of slightly less and more volume with the shape and atoms relaxed, at 0 K", "program": "dft", "known_error": "In our tests of r²SCAN on nine mostly stiff crystals without moments, the gap's dE/d ln V was on average 1.0 eV from the measured one and its dE/dP 7 meV per GPa, though a soft crystal's error per GPa can be many times that."}, "notes": ["The remaining notes are on the crystal's structure and ground state.", "The gap in r²SCAN is typically 20 to 30% too narrow, by our tests."], "values": {"gap_slope_with_pressure_meV_per_GPa": 32.2, "gap_slope_with_log_volume_eV": -3.49, "least_direct_gap_slope_with_log_volume_eV": -3.49, "hydrostatic_bulk_modulus_GPa": 108}, "structure": {"cell": {"a": 13.659, "b": 6.514, "c": 8.976, "beta": 96.99}, "sites": [["La", "4e", 0, 0.1039, 0.25], ["La", "8f", 0.1722, 0.4005, 0.6785], ["Si", "8f", 0.1595, 0.046, 0.0237], ["O", "8f", 0.0763, 0.1318, 0.5392], ["O", "8f", 0.1422, 0.2355, 0.1349], ["O", "8f", 0.1526, 0.1022, 0.8469], ["O", "8f", 0.2328, 0.443, 0.4223], ["F", "4e", 0, 0.4911, 0.25]], "relaxed_in": "r²SCAN", "starting_structure": "a guess, made by putting other elements into another crystal's structure, and relaxing or resizing it with learned potentials"}, "ground_state": {"method": "r²SCAN", "program": "dft", "energy_above_hull_meV_per_atom": 0, "band_gap_eV": 5.27, "magnetic_order": "none"}, "notes_on_the_results": {"notes": ["With 2% less and more volume (steps of 0.02 in ln V), and the shape and atoms relaxed, the pressure changes by +2.26 and −2.07 GPa, which is a bulk modulus of 108 GPa. Each 1% of volume changes a by 0.59%, b by 0.21% and c by 0.17%, and the angles too.", "The r²SCAN gap changes by +67 meV when squeezed and by −73 meV when stretched, so dE/d ln V is −3.49 eV and dE/dP is 32.2 meV per GPa.", "The gap stays direct, so the least direct gap has nearly the same slope."]}, "run_times": {"this_property": ["r²SCAN relaxation in a fixed cell, 7 runs (28 atoms, 120 k-points): from 24 s (3 steps) to 39 s (5 steps) on 16 vCPUs (AMD EPYC), summing to 3.7 min.", "r²SCAN single point with band energies, 3 runs (28 atoms, 30 k-points, bands at 42 k-points): 11 to 13 s each on 16 vCPUs (AMD EPYC), summing to 36 s.", "Together these used 69 vCPU-minutes."]}}